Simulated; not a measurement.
{"formula": "CuAsTe3", "space_group": "Cmc2_1", "property": "refractive index and optical absorption", "method": {"name": "r²SCAN+rVV10 by independent particles, moved to HSE06's gap, without excitons, local fields, phonons or spin–orbit coupling", "program": "dft", "known_error": "In our tests on 54 crystals with direct gaps over 1.2 eV, it missed the refractive index measured below the gap by 3% on average, while Abbe numbers were about a quarter too high, and absorption near the edge was often only half the measured."}, "notes": ["If p, d or f levels of Te form a band edge, spin–orbit coupling mixes them, which can brighten a weak or forbidden transition, though not one that parity forbids.", "The onsets share the error of HSE06's gap. In our tests on 80 compounds of Cu or Ag, HSE06 missed the measured gap by 0.35 eV on average, and was usually too narrow.", "Coordinates of k are in the reciprocal axes of the conventional cell.", "The remaining notes are on the crystal's structure and ground state.", "r²SCAN+rVV10 puts Cu's and Ag's filled d levels too high, so such a compound's gap is typically 0.6 to 1.1 eV too narrow, and can close."], "caution": "Some of these results are doubtful; see the notes after them.", "structure": {"cell": {"a": 4.219, "b": 18.825, "c": 7.006}, "sites": [["Cu", "4a", 0, 0.0549, 0], ["As", "4a", 0, 0.3378, 0.0384], ["Te", "4a", 0, 0.0695, 0.6388], ["Te", "4a", 0, 0.2683, 0.4022], ["Te", "4a", 0, 0.3881, 0.6333]], "relaxed_in": "r²SCAN+rVV10", "starting_structure": "a calculated one from the Alexandria database"}, "values": {"refractive_index_at_long_wavelengths": 5.31, "electronic_permittivity": 28.2, "refractive_index_at_589_nm": 4.81, "refractive_index_at_589_nm_by_polarisation": {"along a": 4.85, "along b": 5.08, "along c": 4.53}, "birefringence_at_long_wavelengths": 0.77, "birefringence_at_589_nm": 0.554, "abbe_number": null, "onset_of_direct_absorption_at_1_per_μm_eV": 0.56, "onset_above_band_gap_eV": 0.3, "onset_of_direct_absorption_at_10_per_μm_eV": 0.84, "direct_absorption_at_589_nm_per_μm": 69, "efficiency_of_an_ideal_solar_cell_0.5_μm_thick_by_direct_absorption_percent": 3.0}, "ground_state": {"method": "r²SCAN+rVV10", "program": "dft", "energy_above_hull_meV_per_atom": 56, "magnetic_order": "none"}, "notes_on_the_results": {"notes": ["Every transition is moved up by 0.24 eV, which makes the least direct gap 0.52 eV, as in HSE06. The band gap in HSE06 is 0.26 eV, and without phonons nothing is absorbed between the two.", "The transition across r²SCAN+rVV10's least direct gap, at a point near k = (0.31, 1, 0), is weak: its Kane energy 2|p|²/m is 0.23 eV, as a mean over polarisations (0.00 along a, 0.69 along b and 0.00 along c). The first transition at that point whose mean Kane energy is 1 eV or more lies 0.07 eV higher.", "The polarisations' onsets lie close together: their spread, from where one reaches 1 per μm to where all do, is 0.03 eV.", "Up to 8 eV, the mean ε₂, smoothed by 0.1 eV, has a peak of 31 at 2.1 eV.", "Light of 589 nm lies above the direct gap, so the index there is the real part of a complex one, which we haven't tested and which can change fast with the wavelength. The mean index doesn't rise from 656 nm to 486, where it is 4.97 and 3.46, so it has no Abbe number.", "Sunlight (AM1.5G) offers 69.0 mA/cm² above the band gap of 0.26 eV, of which a film 500 nm thick on a mirror, with no reflection at its front, absorbs 64.6 by direct transitions. With only the radiative loss of a perfect absorber with that gap, a film's efficiency would be 3.0%.", "Spin–orbit coupling, which is left out, narrows the least direct gap by 0.20 eV, and may move the onsets by as much. A solar cell's efficiency could be far from this one.", "Spin–orbit coupling may invert these bands, which would make this spectrum's edge false."]}, "run_times": {"this_property": ["HSE06 single point with band energies, 6 runs (10 atoms, 80 k-points): from 55 s (bands at 4 k-points) to 78 s (bands at 8 k-points) on 16 vCPUs (AMD EPYC), summing to 6.4 min.", "HSE06 single point (10 atoms, 80 k-points): 42 s on 16 vCPUs (AMD EPYC).", "r²SCAN+rVV10 single point with independent-particle optics (10 atoms, 135 k-points, 132 bands, k·p interpolation between the k-points): 93 s on 4 vCPUs (AMD EPYC).", "r²SCAN+rVV10 single point with independent-particle optics (10 atoms, 135 k-points, 1 k-point for the optics, 14 empty bands): 37 s on 4 vCPUs (AMD EPYC).", "Together these used 2.0 vCPU-hours."]}}